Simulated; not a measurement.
{"property": "core-level binding energies and their shifts (XPS)", "surface": "bare Al(111)", "species": "ZnEt2 (diethylzinc), adsorbed whole. Its Zn is bonded to 2 Al of the surface.", "structure_from": "r²SCAN+rVV10 in our DFT code relaxed it, after a search with a learned potential. It's the lowest structure found in which the adsorbate stays whole, but the search also met a lower product of a reaction. In that functional it lies at -0.76 eV from the clean slab and the free adsorbate.", "series": ["Core levels after adsorption of ZnEt2 on the close-packed faces of bare metals, changing the metal"], "slab": "The slab was cut from the bulk crystal, with 4 atomic layers. The lowest 2 are held at the bulk's places. Here its cell has 64 Al, Zn, 4 C and 10 H in all, on 1.10 nm², which makes 0.91 of the added species per nm².", "definition": "A binding energy is the energy that takes one electron out of that atom's core shell, with the other electrons relaxed and the nuclei held, as in the main line of an X-ray photoelectron spectrum (XPS). It counts from the Fermi level. For a shift from a gas, the clean face's work function is added. A shift is this line less the other, so that a positive one is a higher binding energy. Its initial-state part is the change in the depth of the shell's Kohn–Sham level without a hole, and its final-state part is the rest, which is negative where the hole is better screened. Satellites, multiplets and vibrations are left out.", "method": "Plane-wave PAW DFT in VASP 6.6.1, in r²SCAN, RPBE and PBEsol, all on that one structure, with a cutoff of 450 eV, real-space projectors, Gaussian smearing of 0.15 eV, a Γ-centred 3×3 mesh, and the Coulomb kernel cut off across the vacuum. The PAW files are Al_GW, Zn, C and H. Each energy is the difference of two self-consistent total energies, with and without the hole (ΔSCF). The hole is spherical and has no spin, and the rest of the core is frozen. The runs have no spin. The electron goes to the Fermi level. Our own classical correction, for a charge and its mirror image with the calculated dipole, takes out the repulsion of the hole's periodic images. Charges are Bader's, from critic2, and count the hole's own. They're only a rough guide to a shift, since a hole makes its atom's basin swell, and the border between two atoms of one element moves easily. So a species' gain of Bader electrons overstates what the hole draws from the slab, most of all where its atom is bonded to the surface. A bond here is a distance within about 0.4 Å of the sum of two covalent radii.", "scale": "The calculation gives only differences, so each functional is made to match one measured line of each element, which no shift depends on: Zn 2p3/2 at 1021.8 eV from the Fermi level in zinc (as given by the X-Ray Data Booklet); C 1s at 290.84 eV in CH4 gas (as given by Wang and Chong, 2025); Al 2p3/2 at 72.7 eV from the Fermi level in aluminium (as given by Preobrajenski et al., 2021).", "known_errors": "Our lab check was on faces of metals, clean and with atoms or small molecules. r²SCAN missed 19 measured shifts of the substrate's own top atoms by 0.07 eV on average, or 20% of their mean size (RPBE by 0.06 eV and PBEsol by 0.06 eV), and by 0.1 at most, and had the right sign in 15 of the 15 of 0.2 eV or more. It missed 34 binding energies by 0.20 eV on average, or 0.05% (RPBE by 0.26 eV and PBEsol by 0.27 eV), and by 0.7 at most. In a change of those from one species or surface to another it missed by 0.29 eV, or 23% of the changes' mean size. That met our own marks. It had no case like this one, with such a species on this sort of substrate, so these values' errors may be larger. The scale of Zn is set in a metallic crystal, and carries over to other materials less well. On such scales r²SCAN's binding energies of gases were off from measurements by -0.1 to +0.1 eV for Sn, -1.2 to -0.3 eV for Ti, -1.1 to -0.3 eV for Cr, +0.3 to +0.4 eV for Fe and +0.2 to +0.9 eV for Co (at most 0.3%), and no other element was tested. A distance between such a line and another element's has that error too, and shifts between like compounds should be surer. On the molecules by which we chose the PAW files, r²SCAN's shifts differed on average from those of all-electron PySCF, whose whole core relaxes, by 0.14 eV for Zn (6%; 3 molecules; 0.29 eV in the final-state part alone), 0.05 eV for C (1%; 10 molecules; 0.03 eV in the final-state part alone) and 0.15 eV for Al (6%; 6 molecules; 0.09 eV in the final-state part alone). In tests on Al, Cu or Ru, a line moved by 0.02 eV on average and 0.07 at most with the holes twice as far apart, at the same coverage (6 holes, in PBEsol); by 0.01 eV on average and 0.02 at most with a finer k-mesh (6 holes, in PBEsol); by 0.04 eV on average and 0.14 at most with a cutoff of 600 eV and exact projectors (6 holes, in r²SCAN). At the top of a tall species the holes' distance moved one by 0.11 eV. No thicker slab of a metal was tested. No shift of a surface species from a free molecule was checked against measurements, and such a one also has the error of the face's vacuum level. The lines are for this coverage, and include the field of the species in the other cells. In three PBEsol tests outside metals, a quarter of the coverage moved a line by 0.14 to 0.37 eV, or 14 to 27% of the species' change to the vacuum level. A line also depends on its structure: bonds 0.02 Å shorter moved one molecule's Hf 4f by 0.22 eV.", "substrate": {"about": "Its own lines are of a hole in a supercell of 64 atoms of the bulk crystal, at the slab's calculated lattice. The scales' crystals have lattices of their own, so even a pure metal's line can differ a little from the one that sets its scale.", "binding_energy_eV": {"Al 2p3/2": {"r²SCAN": 72.65, "RPBE": 72.64, "PBEsol": 72.64}}, "clean_face's_work_function_eV": {"r²SCAN": 4.07, "RPBE": 3.97, "PBEsol": 4.1}, "work_function_with_the_species_in_r²SCAN_eV": 4.08}, "lines": [{"line": "Zn 2p3/2", "atom": "Zn1", "which_is": "Zn in ZnEt2, bonded to 2 C, and to 2 Al of the surface", "atoms_like_it_with_itself": 1, "bond_lengths_ang": {"C": [2.01, 2.01], "surface Al": [2.58, 2.58]}, "height_over_the_clean_face's_outermost_heavy_atom_ang": 2.2, "binding_energy_eV": {"r²SCAN": 1021.28, "RPBE": 1021.29, "PBEsol": 1021.31}, "shifts": [{"from": "free ZnEt2's Zn bonded to 2 C", "eV": {"r²SCAN": -3.07, "RPBE": -3.03, "PBEsol": -2.95}, "initial-state_part_in_r²SCAN_eV": 0.4, "final-state_part_in_r²SCAN_eV": -3.47}], "in_r²SCAN": {"bader_charge_without_and_with_the_hole_e": [0.18, 0.27], "species'_gain_of_bader_electrons_with_the_hole": 0.98, "correction_for_the_hole's_images_already_included_eV": -0.01}}, {"line": "C 1s", "atom": "C2", "which_is": "C in ZnEt2, bonded to 2 H, C and Zn", "atoms_like_it_with_itself": 2, "bond_lengths_ang": {"H": [1.09, 1.1], "C": [1.52], "Zn": [2.01]}, "height_over_the_clean_face's_outermost_heavy_atom_ang": 3.2, "binding_energy_eV": {"r²SCAN": 283.16, "RPBE": 283.24, "PBEsol": 283.34}, "shifts": [{"from": "free ZnEt2's C bonded to 2 H, C and Zn", "eV": {"r²SCAN": -2.23, "RPBE": -2.23, "PBEsol": -2.18}, "initial-state_part_in_r²SCAN_eV": 0.38, "final-state_part_in_r²SCAN_eV": -2.61}], "in_r²SCAN": {"bader_charge_without_and_with_the_hole_e": [-0.3, -1.14], "species'_gain_of_bader_electrons_with_the_hole": 0.61, "correction_for_the_hole's_images_already_included_eV": -0.05}}, {"line": "C 1s", "atom": "C3", "which_is": "C in ZnEt2, bonded to 3 H and C", "atoms_like_it_with_itself": 2, "bond_lengths_ang": {"H": [1.09, 1.1, 1.1], "C": [1.52]}, "height_over_the_clean_face's_outermost_heavy_atom_ang": 3.8, "binding_energy_eV": {"r²SCAN": 284.5, "RPBE": 284.54, "PBEsol": 284.53}, "shifts": [{"from": "free ZnEt2's C bonded to 3 H and C", "eV": {"r²SCAN": -1.8, "RPBE": -1.82, "PBEsol": -1.78}, "initial-state_part_in_r²SCAN_eV": 0.18, "final-state_part_in_r²SCAN_eV": -1.98}], "in_r²SCAN": {"bader_charge_without_and_with_the_hole_e": [0.01, -1.08], "species'_gain_of_bader_electrons_with_the_hole": 0.52, "correction_for_the_hole's_images_already_included_eV": -0.12}}, {"line": "Al 2p3/2", "atom": "Al4", "which_is": "surface Al bonded to 9 Al, and to Zn of the species", "atoms_like_it_with_itself": 2, "bond_lengths_ang": {"Al": "2.79 to 2.92", "species Zn": [2.58]}, "height_over_the_clean_face's_outermost_heavy_atom_ang": 0.1, "binding_energy_eV": {"r²SCAN": 72.72, "RPBE": 72.74, "PBEsol": 72.76}, "shifts": [{"from": "the substrate's own line", "eV": {"r²SCAN": 0.06, "RPBE": 0.1, "PBEsol": 0.11}, "initial-state_part_in_r²SCAN_eV": 0.12, "final-state_part_in_r²SCAN_eV": -0.06}], "in_r²SCAN": {"bader_charge_without_and_with_the_hole_e": [0.27, -1.2], "correction_for_the_hole's_images_already_included_eV": 0.0}}], "agreement_of_the_functionals": {"shifts_whose_sign_they_agree_on": 3, "shifts_whose_sign_they_disagree_on": 0, "other_shifts_within_0.1_eV_of_zero_in_one_or_more": 1, "their_mean_span": "0.07 eV, or 4% of the shifts' mean size"}, "clean_face's_top_atoms'_binding_energies_in_r²SCAN_eV": ["Al bonded to 9 Al, 0.0 Å deep: 72.58", "Al bonded to 12 Al, 2.3 Å deep: 72.63"], "structure": {"about": "In Å, with z along the outward normal. The atoms with lines are numbered, and the rest of the species and the slab's nearest atoms follow.", "cell_ang": [[11.281, 0.0, 0.0], [-5.641, 9.77, 0.0], [0.0, 0.0, 22.0]], "atoms": ["Zn1 0.00 0.00 0.00", "C2 0.88 -1.49 1.01", "C3 -2.27 0.84 1.61", "Al4 0.56 -1.36 -2.12", "C 2.19 -1.01 1.61", "H 2.62 -1.73 2.31", "H 2.95 -0.83 0.83", "H 2.07 -0.07 2.15", "H 0.13 -1.68 1.79", "H 1.02 -2.44 0.49", "C -1.01 1.43 0.99", "H -2.06 -0.08 2.16", "H -2.75 1.54 2.30", "H -3.02 0.58 0.84", "H -1.23 2.35 0.45", "H -0.27 1.68 1.76", "Al -0.90 1.17 -2.11", "Al 1.96 -3.77 -2.16", "Al -0.88 -3.77 -2.16", "Al 3.38 -1.32 -2.16", "Al -2.27 -1.31 -2.12", "Al 0.54 -2.94 -4.48", "Al 1.95 -0.50 -4.45", "Al 1.94 1.13 -2.09", "Al -0.86 -0.49 -4.44", "Al -2.29 3.59 -2.17", "Al -3.71 1.14 -2.16", "Al 0.54 3.59 -2.16"]}, "run_times": ["the ground state of a slab in VASP, in PBEsol and then RPBE and then r²SCAN (79 atoms): 675 s on 16 vCPUs (AMD EPYC).", "a core hole of a slab in VASP, in PBEsol and then RPBE and then r²SCAN, 4 runs (79 atoms): 415 to 655 s each on 16 vCPUs (AMD EPYC, Intel Xeon)."]}